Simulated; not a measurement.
{"formula": "SrAl2O(BO3)2", "space_group": "R32", "property": "spin–orbit splittings at the band edges", "method": {"name": "r²SCAN with spin–orbit coupling", "program": "dft", "known_error": "In our tests on 11 semiconductors with no atom heavier than tellurium, r²SCAN's split-off energies were typically 5% under the measured ones (in Carrier and Wei, arXiv:cond-mat/0403409), while its gaps are usually too narrow, and its spin splittings have had only one test against measurement (Sakano et al., arXiv:1205.3005)."}, "notes": ["The bands, and so the gap, were made self-consistent with spin–orbit coupling, with no atom moved.", "Coordinates of k are in the reciprocal axes of the conventional cell.", "The remaining notes are on the crystal's structure and ground state.", "The gap in r²SCAN is typically 20 to 30% too narrow, by our tests."], "structure": {"cell": {"a": 4.903, "c": 24.115}, "sites": [["Sr", "3a", 0, 0, 0], ["Al", "6c", 0, 0, 0.4304], ["B", "6c", 0, 0, 0.2651], ["O", "3b", 0, 0, 0.5], ["O", "18f", 0.0293, 0.4211, 0.9342]], "relaxed_in": "r²SCAN", "starting_structure": "a calculated one from the Open Quantum Materials Database"}, "values": {"r²SCAN_gap_without_the_coupling_eV": 5.28, "r²SCAN_gap_with_the_coupling_eV": 5.28, "valence_top_at": "near k = (0.46, 0, 0.46)", "conduction_bottom_at": "Γ", "valence_spin_splitting_meV": 0, "valence_spin_splitting_coefficient_α_eV_Å": "under 0.05", "conduction_spin_splitting_meV": 0, "conduction_spin_splitting_coefficient_α_eV_Å": "under 0.05"}, "ground_state": {"method": "r²SCAN", "program": "dft", "energy_above_hull_meV_per_atom": 23, "magnetic_order": "none"}, "notes_on_the_results": {"notes": ["Without the coupling, neither edge is a threefold level that lies clear of the other bands, so no split-off energy is given.", "Spins at the valence edge: the band's two branches lie within 1 meV of each other. Near the zone-boundary point k = (0.5, 0, 0.5) they have no splitting that is linear in k, or one with a coefficient under 0.05 eV Å. The fit gives about 0.006, which is too small to be resolved here.", "Spins at the conduction edge: the band's two branches lie within 1 meV of each other. Near Γ they have no splitting that is linear in k, or one with a coefficient under 0.05 eV Å."]}, "run_times": {"this_property": ["r²SCAN+SOC single point with band energies (12 atoms, 64 k-points, with a search for the band edges over many further k-points): 17 s on 16 vCPUs (AMD EPYC)."]}}